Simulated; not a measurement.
{"material": "PdH on 3C-SiC(001)", "family": "contacts to silicon carbide", "design": {"semiconductor": "3C-SiC", "face": "(001)", "contact": "PdH"}, "name": "PdH on 3C-SiC(001)", "semiconductor": "3C-SiC", "semiconductor_face": "(001)", "contact": "PdH", "contact_structure": "relaxed from COD 1539199", "contact_space_group": "Fm-3m", "spin": "none, so any magnetic order is left out", "terminating_element": null, "segregated_element": null, "method": "Periodic cells of alternating semiconductor and contact, each with two interfaces and its own orientation of the contact, which takes the strain. The learned potential PET-MAD chose each cell's endings and arrangement. Our DFT code then relaxed all but the semiconductor's middle in r²SCAN (PAW, 480 eV). A barrier joins r²SCAN's Fermi level to the bulk's HSE06 band edges through the electrostatic potential in that middle, with spin–orbit coupling in the valence edge. It and the interface energy are means of the cell's two interfaces. The interface energy is against the bulk semiconductor and the strained contact, whose strain energy is the learned potential's, at the chemical potentials given, which are in the middle of any range that is left free, and against the pure element for any added atoms. That with no reservoir has each cell at the potentials that favour it least, of those that the two crystals allow. A relaxation has settled once its forces are under 0.12 eV/Å and the next step promises under 0.03 eV, or once they are under 0.35 eV/Å and two steps have gained under 0.03 eV.", "check_against_measurements": {"summary": "This method failed its comparison with measurements on such contacts. Against 8 published barriers of cleanly laid or reacted contacts on bare 6H-SiC, it was 0.39 eV off (root mean square), and 0.18 eV too high on average. Seven more, on oxygen-covered 3C-SiC, were 0.71 eV too low. Over all 15, the difference between two contacts was 0.51 eV off, which is worse than the 0.41 eV of predicting none, and had the right sign in only 12 of 23 pairs that differ by 0.2 eV or more. Most compounds, and interface energies, are unchecked. The calculated gaps are 0.11 to 0.14 eV under the measured ones in Hara's thesis (Kyoto University). So these values are this method's, and aren't known to be a real contact's.", "properties": {}}, "notes": ["every interface is clean and at 0 K; the search lets the outer 3 to 4 Å of each crystal mix, which for a reactive metal can take up most or all of the contact, as that may be only 11 Å thick", "the search is short and can miss the lowest arrangement, and the barriers have no image lowering or band bending", "the k-mesh is shifted to leave out the zone's centre, so states at a band's very edge aren't sampled; a negative barrier means that the Fermi level lies in the band, and its size is rough", "VASP supplied the band edges' small steps from the k-mesh to the true extrema, and the spin–orbit shift"], "caution": "Some of these results are doubtful; see the notes after them.", "electron_barrier_eV": 0.83, "hole_barrier_eV": 1.39, "hse06_band_gap_eV": 2.22, "interface_energy_J_per_m2": 0.38, "interface_energy_with_no_reservoir_J_per_m2": 0.75, "values_are": "means over the cells", "cells_without_a_result": 0, "barrier_standard_error_eV": 0.16, "barrier_standard_error_is": "from the 0.27 eV by which such a contact's cells usually scatter", "chemical_potentials_against_the_elements_eV": {"Si": -0.36, "C": -0.36, "Pd": -0.07, "H": -0.07}, "cells": [{"contact_face": "(100)", "contact_strains_percent": [6.2, 6.2], "area_angstrom2": 37.9, "formula": "C36H24Pd28Si40", "electron_barrier_eV": 0.79, "hole_barrier_eV": 1.43, "interface_energy_J_per_m2": 0.29, "rough_electron_barriers_at_the_semiconductors_upper_and_lower_faces_from_the_field_in_its_middle_eV": [0.61, 0.97], "k_mesh": [4, 4, 1], "largest_force_eV_per_angstrom": 0.14, "relaxation_settled": true, "thickest_mixed_layer_angstrom": 0.0, "contact_atoms": 52, "contact_atoms_over_3.6_angstrom_from_the_semiconductors": 40, "structure_from_the_learned_potential": {"lattice_angstrom": [[6.157, 0.0, 0.0], [0.0, 6.157, 0.0], [-0.041, 0.022, 34.663]], "species": ["H", "H", "H", "H", "Pd", "Pd", "Pd", "Pd", "H", "Pd", "Pd", "Pd", "Pd", "Si", "Si", "Si", "Si", "C", "C", "C", "C", "Si", "Si", "Si", "Si", "C", "C", "C", "C", "Si", "Si", "Si", "Si", "C", "C", "C", "C", "Si", "Si", "Si", "Si", "C", "C", "C", "C", "Si", "Si", "Si", "Si", "C", "C", "C", "C", "Si", "Si", "Si", "Si", "C", "C", "C", "C", "Si", "Si", "Si", "Si", "C", "C", "C", "C", "Si", "Si", "Si", "Si", "C", "C", "C", "C", "Si", "Si", "Si", "Si", "C", "C", "C", "C", "Si", "Si", "Si", "Si", "Pd", "Pd", "Pd", "Pd", "H", "H", "H", "Pd", "Pd", "Pd", "Pd", "H", "H", "H", "H", "Pd", "Pd", "Pd", "Pd", "H", "H", "H", "H", "Pd", "Pd", "Pd", "Pd", "H", "H", "H", "H", "Pd", "Pd", "Pd", "Pd", "H", "H", "H", "H"], "cartesian_positions_angstrom": [[0.676, 1.58, -14.145], [6.176, 4.148, -14.112], [3.152, 4.983, -14.079], [3.685, 1.548, -14.043], [4.6, 3.12, -14.064], [1.572, 3.124, -14.063], [4.6, 6.135, -13.998], [1.532, 6.147, -13.978], [0.409, 6.145, -12.424], [0.005, 1.686, -12.132], [3.086, 1.606, -12.116], [3.091, 4.582, -12.1], [0.01, 4.464, -12.102], [4.614, 1.561, -10.377], [1.558, 1.564, -10.374], [4.613, 4.61, -10.363], [1.555, 4.603, -10.362], [1.536, 0.008, -9.282], [4.62, 0.009, -9.278], [4.613, 3.082, -9.244], [1.542, 3.08, -9.242], [3.078, 0.006, -8.182], [6.157, 0.006, -8.18], [6.156, 3.081, -8.165], [3.079, 3.081, -8.16], [-0.002, 4.625, -7.086], [3.077, 4.627, -7.085], [3.077, 1.538, -7.081], [-0.001, 1.54, -7.083], [1.538, 4.623, -5.992], [4.617, 1.538, -5.989], [4.617, 4.623, -5.991], [1.538, 1.538, -5.988], [1.539, 0.0, -4.899], [1.539, 3.081, -4.903], [4.618, 0.0, -4.899], [4.618, 3.081, -4.903], [3.079, 3.079, -3.81], [3.079, 0.0, -3.81], [6.157, 3.079, -3.81], [6.157, 0.0, -3.81], [3.079, 4.618, -2.721], [3.079, 1.539, -2.721], [6.157, 4.618, -2.721], [6.157, 1.539, -2.721], [4.618, 1.539, -1.633], [4.618, 4.618, -1.633], [1.539, 1.539, -1.633], [1.539, 4.618, -1.633], [4.618, 3.079, -0.544], [4.618, 0.0, -0.544], [1.539, 3.079, -0.544], [1.539, 0.0, -0.544], [0.0, 0.0, 0.544], [0.0, 3.079, 0.544], [3.079, 0.0, 0.544], [3.079, 3.079, 0.544], [0.0, 1.539, 1.633], [0.0, 4.618, 1.633], [3.079, 1.539, 1.633], [3.079, 4.618, 1.633], [1.539, 4.618, 2.721], [1.539, 1.539, 2.721], [4.618, 4.618, 2.721], [4.618, 1.539, 2.721], [1.539, 0.0, 3.81], [1.539, 3.079, 3.81], [4.618, 0.0, 3.81], [4.618, 3.079, 3.81], [3.076, 3.076, 4.897], [3.077, -0.002, 4.898], [6.16, 3.076, 4.897], [6.159, -0.002, 4.897], [0.004, 1.536, 5.992], [0.003, 4.615, 5.991], [3.075, 4.614, 5.992], [3.074, 1.537, 5.993], [4.618, 4.615, 7.069], [4.618, 1.536, 7.069], [1.539, 4.616, 7.085], [1.539, 1.533, 7.088], [4.619, -0.002, 8.148], [4.619, 3.074, 8.156], [1.54, 3.076, 8.18], [1.539, 6.152, 8.191], [3.088, 3.082, 9.262], [6.151, 3.071, 9.261], [3.101, 6.146, 9.268], [6.135, 6.132, 9.27], [3.201, 1.522, 11.022], [6.073, 1.519, 11.021], [3.201, 4.611, 11.026], [6.042, 4.6, 11.032], [1.561, 0.875, 11.31], [1.546, 4.002, 11.352], [4.646, 2.644, 11.393], [1.54, 0.031, 12.96], [1.518, 3.133, 12.974], [4.609, 0.011, 13.045], [4.583, 3.12, 13.067], [3.141, 5.132, 13.074], [6.137, 4.154, 13.124], [6.152, 0.987, 13.123], [3.072, 2.074, 13.155], [6.108, 1.551, 14.938], [6.103, 4.633, 14.948], [2.985, 1.591, 14.931], [2.989, 4.675, 14.94], [5.055, 3.107, 15.037], [5.006, 0.039, 14.98], [1.932, 3.103, 14.982], [1.92, 0.018, 14.956], [4.541, 0.042, 16.818], [4.528, 3.102, 16.84], [1.455, 0.043, 16.838], [1.46, 3.107, 16.847], [3.46, 1.554, 16.865], [3.484, 4.658, 16.821], [0.382, 1.574, 16.842], [0.408, 4.661, 16.844], [3.0, 4.682, 18.712], [3.009, 1.558, 18.737], [6.076, 4.657, 18.721], [6.081, 1.556, 18.746], [1.93, 0.026, 18.724], [1.995, 3.11, 18.705], [5.04, 0.033, 18.797], [5.028, 3.114, 18.711]]}, "structure_relaxed_in_r2scan": {"lattice_angstrom": [[6.157, 0.0, 0.0], [0.0, 6.157, 0.0], [-0.026, -0.01, 34.67]], "species": ["H", "H", "H", "H", "Pd", "Pd", "Pd", "Pd", "H", "Pd", "Pd", "Pd", "Pd", "Si", "Si", "Si", "Si", "C", "C", "C", "C", "Si", "Si", "Si", "Si", "C", "C", "C", "C", "Si", "Si", "Si", "Si", "C", "C", "C", "C", "Si", "Si", "Si", "Si", "C", "C", "C", "C", "Si", "Si", "Si", "Si", "C", "C", "C", "C", "Si", "Si", "Si", "Si", "C", "C", "C", "C", "Si", "Si", "Si", "Si", "C", "C", "C", "C", "Si", "Si", "Si", "Si", "C", "C", "C", "C", "Si", "Si", "Si", "Si", "C", "C", "C", "C", "Si", "Si", "Si", "Si", "Pd", "Pd", "Pd", "Pd", "H", "H", "H", "Pd", "Pd", "Pd", "Pd", "H", "H", "H", "H", "Pd", "Pd", "Pd", "Pd", "H", "H", "H", "H", "Pd", "Pd", "Pd", "Pd", "H", "H", "H", "H", "Pd", "Pd", "Pd", "Pd", "H", "H", "H", "H"], "cartesian_positions_angstrom": [[0.751, 1.546, -14.132], [6.144, 4.129, -14.082], [3.081, 4.848, -14.043], [3.713, 1.533, -14.023], [4.606, 3.118, -14.119], [1.547, 3.127, -14.101], [4.606, 6.12, -14.018], [1.547, 6.129, -14.061], [-0.004, 6.152, -11.825], [0.001, 1.654, -12.119], [3.103, 1.612, -12.164], [3.078, 4.572, -12.148], [-0.003, 4.484, -12.101], [4.566, 1.555, -10.363], [1.603, 1.555, -10.372], [4.563, 4.603, -10.354], [1.592, 4.602, -10.356], [1.54, 0.003, -9.284], [4.623, 0.004, -9.282], [4.621, 3.077, -9.243], [1.542, 3.075, -9.244], [3.08, 0.001, -8.188], [6.161, 0.0, -8.191], [6.16, 3.077, -8.167], [3.081, 3.076, -8.16], [0.003, 4.624, -7.083], [3.079, 4.624, -7.086], [3.079, 1.532, -7.084], [0.002, 1.532, -7.083], [1.542, 4.62, -5.993], [4.619, 1.538, -5.996], [4.619, 4.619, -5.995], [1.541, 1.537, -5.994], [1.538, 0.001, -4.898], [1.538, 3.078, -4.9], [4.619, 0.001, -4.9], [4.618, 3.078, -4.901], [3.079, 3.079, -3.81], [3.079, 0.0, -3.81], [6.157, 3.079, -3.81], [6.157, 0.0, -3.81], [3.079, 4.618, -2.721], [3.079, 1.539, -2.721], [6.157, 4.618, -2.721], [6.157, 1.539, -2.721], [4.618, 1.539, -1.633], [4.618, 4.618, -1.633], [1.539, 1.539, -1.633], [1.539, 4.618, -1.633], [4.618, 3.079, -0.544], [4.618, 0.0, -0.544], [1.539, 3.079, -0.544], [1.539, 0.0, -0.544], [0.0, 0.0, 0.544], [0.0, 3.079, 0.544], [3.079, 0.0, 0.544], [3.079, 3.079, 0.544], [0.0, 1.539, 1.633], [0.0, 4.618, 1.633], [3.079, 1.539, 1.633], [3.079, 4.618, 1.633], [1.539, 4.618, 2.721], [1.539, 1.539, 2.721], [4.618, 4.618, 2.721], [4.618, 1.539, 2.721], [1.539, 0.0, 3.81], [1.539, 3.079, 3.81], [4.618, 0.0, 3.81], [4.618, 3.079, 3.81], [3.076, 3.079, 4.899], [3.075, -0.008, 4.901], [6.16, 3.08, 4.899], [6.16, -0.009, 4.902], [0.007, 1.537, 5.988], [0.007, 4.612, 6.002], [3.072, 4.614, 5.998], [3.072, 1.537, 5.988], [4.617, 4.613, 7.073], [4.618, 1.526, 7.065], [1.541, 4.62, 7.102], [1.54, 1.522, 7.094], [4.617, -0.007, 8.155], [4.62, 3.066, 8.146], [1.538, 3.069, 8.185], [1.538, 6.151, 8.21], [3.092, 3.089, 9.249], [6.145, 3.079, 9.25], [3.1, 6.148, 9.276], [6.134, 6.142, 9.278], [3.182, 1.556, 11.05], [6.054, 1.546, 11.049], [3.186, 4.614, 11.056], [6.043, 4.596, 11.065], [1.538, 1.403, 10.662], [1.535, 4.759, 10.766], [4.604, 2.864, 11.485], [1.536, -0.015, 13.015], [1.532, 3.08, 13.045], [4.615, 0.008, 13.071], [4.593, 3.105, 13.125], [3.092, 5.161, 12.974], [6.149, 4.14, 13.062], [6.167, 0.984, 13.072], [3.042, 2.008, 13.126], [6.153, 1.503, 14.95], [6.152, 4.625, 14.958], [2.987, 1.535, 14.94], [2.998, 4.647, 14.961], [5.074, 3.097, 15.005], [5.119, 0.021, 15.044], [2.025, 3.084, 14.944], [1.869, -0.024, 14.987], [4.556, 0.005, 16.813], [4.542, 3.07, 16.8], [1.483, 0.005, 16.875], [1.474, 3.075, 16.873], [3.501, 1.502, 16.903], [3.47, 4.667, 16.853], [0.43, 1.549, 16.848], [0.404, 4.606, 16.841], [3.049, 4.634, 18.713], [3.038, 1.523, 18.746], [6.092, 4.625, 18.71], [6.079, 1.529, 18.734], [1.856, -0.019, 18.781], [2.123, 3.072, 18.648], [5.122, -0.009, 18.958], [5.056, 3.076, 18.593]]}}, {"contact_face": "(100)", "contact_strains_percent": [0.1, 0.1], "area_angstrom2": 75.8, "formula": "C80H56Pd63Si88", "electron_barrier_eV": 0.87, "hole_barrier_eV": 1.35, "interface_energy_J_per_m2": 0.61, "k_mesh": [4, 4, 1], "largest_force_eV_per_angstrom": 0.072, "relaxation_settled": true, "thickest_mixed_layer_angstrom": 0.0, "contact_atoms": 119, "contact_atoms_over_3.6_angstrom_from_the_semiconductors": 91, "structure_from_the_learned_potential": {"lattice_angstrom": [[6.157, 6.157, 0.0], [-6.157, 6.157, 0.0], [2.585, 0.376, 38.607]], "species": ["H", "H", "H", "H", "Pd", "Pd", "Pd", "Pd", "Pd", "Pd", "Pd", "H", "Pd", "H", "H", "Pd", "H", "H", "H", "H", "H", "H", "Pd", "Pd", "Pd", "Pd", "Pd", "Pd", "Pd", "Pd", "Pd", "Si", "Si", "Si", "Si", "Si", "Si", "Si", "Si", "C", "C", "C", "C", "C", "C", "C", "C", "Si", "Si", "Si", "Si", "Si", "Si", "Si", "Si", "C", "C", "C", "C", "C", "C", "C", "C", "Si", "Si", "Si", "Si", "Si", "Si", "Si", "Si", "C", "C", "C", "C", "C", "C", "C", "C", "Si", "Si", "Si", "Si", "Si", "Si", "Si", "Si", "C", "C", "C", "C", "C", "C", "C", "C", "Si", "Si", "Si", "Si", "Si", "Si", "Si", "Si", "C", "C", "C", "C", "C", "C", "C", "C", "Si", "Si", "Si", "Si", "Si", "Si", "Si", "Si", "C", "C", "C", "C", "C", "C", "C", "C", "Si", "Si", "Si", "Si", "Si", "Si", "Si", "Si", "C", "C", "C", "C", "C", "C", "C", "C", "Si", "Si", "Si", "Si", "Si", "Si", "Si", "Si", "C", "C", "C", "C", "C", "C", "C", "C", "Si", "Si", "Si", "Si", "Si", "Si", "Si", "Si", "C", "C", "C", "C", "C", "C", "C", "C", "Si", "Si", "Si", "Si", "Si", "Si", "Si", "Si", "C", "C", "C", "C", "C", "C", "C", "C", "Si", "Si", "Si", "Si", "Si", "Si", "Si", "Si", "Pd", "Pd", "Pd", "Pd", "Pd", "Pd", "Pd", "Pd", "Pd", "H", "H", "H", "H", "H", "H", "H", "H", "H", "Pd", "Pd", "Pd", "Pd", "Pd", "Pd", "Pd", "Pd", "Pd", "H", "H", "H", "H", "H", "H", "H", "Pd", "H", "Pd", "H", "Pd", "H", "Pd", "H", "Pd", "H", "Pd", "H", "Pd", "H", "Pd", "H", "Pd", "H", "Pd", "H", "Pd", "H", "Pd", "H", "Pd", "H", "Pd", "H", "Pd", "H", "Pd", "H", "Pd", "H", "Pd", "H", "Pd", "H", "Pd", "H", "Pd", "H", "Pd", "H", "Pd", "H", "Pd", "H", "Pd", "H", "Pd", "H", "Pd", "H"], "cartesian_positions_angstrom": [[4.314, 6.507, -14.781], [-1.238, 3.964, -14.831], [2.758, 4.15, -14.747], [0.458, 1.919, -14.745], [0.479, 8.324, -14.603], [0.48, 4.225, -14.627], [-3.672, 4.133, -14.58], [-3.679, 8.39, -14.579], [-1.554, 10.228, -14.472], [-1.514, 2.179, -14.472], [2.509, 6.198, -14.457], [-1.767, 8.302, -14.362], [-5.538, 6.23, -14.431], [-3.468, 5.882, -14.148], [0.306, 10.145, -14.223], [-1.671, 6.364, -14.252], [-0.092, 5.667, -13.809], [1.553, 7.498, -13.513], [-2.558, 3.206, -13.431], [1.905, 2.691, -12.967], [2.834, 5.895, -12.646], [-5.854, 6.343, -12.606], [4.621, 6.186, -12.531], [0.249, 10.345, -12.202], [0.246, 2.008, -12.159], [2.817, 8.182, -12.178], [2.86, 4.173, -12.154], [-0.056, 7.576, -12.068], [-3.004, 4.817, -12.056], [-3.019, 7.568, -12.048], [-0.063, 4.788, -12.047], [-1.567, 1.595, -10.516], [-1.503, 10.747, -10.516], [-4.579, 4.592, -10.353], [1.494, 7.724, -10.336], [1.476, 4.598, -10.337], [-4.564, 7.72, -10.326], [-1.527, 7.666, -10.306], [-1.537, 4.654, -10.294], [4.618, 6.166, -9.376], [-1.537, 9.252, -9.289], [-1.544, 3.074, -9.278], [-4.631, 6.157, -9.275], [1.547, 6.159, -9.273], [1.538, 9.241, -9.223], [1.538, 3.081, -9.222], [-1.538, 6.163, -9.185], [6.128, 6.162, -8.214], [3.105, 6.16, -8.216], [-3.065, 9.251, -8.169], [-0.01, 9.252, -8.168], [3.085, 9.228, -8.165], [-0.014, 3.071, -8.165], [-3.092, 6.16, -8.147], [0.012, 6.16, -8.143], [-0.012, 1.529, -7.093], [3.09, 4.635, -7.096], [-0.014, 10.793, -7.094], [3.089, 7.684, -7.093], [-3.082, 7.708, -7.08], [0.003, 7.708, -7.078], [0.002, 4.612, -7.076], [-3.083, 4.614, -7.078], [1.532, 1.541, -5.994], [1.547, 4.619, -5.994], [1.546, 7.698, -5.994], [1.531, 10.778, -5.994], [4.617, 7.692, -5.989], [4.617, 4.626, -5.99], [-1.539, 7.7, -5.987], [-1.54, 4.62, -5.986], [-1.54, 3.078, -4.902], [-1.54, 6.16, -4.899], [-4.62, 6.16, -4.904], [1.539, 3.08, -4.904], [1.541, 6.158, -4.904], [1.539, 9.238, -4.905], [-1.54, 9.24, -4.902], [4.617, 6.158, -4.896], [0.0, 0.0, -3.81], [0.0, 3.079, -3.81], [-3.079, 3.079, -3.81], [-3.079, 6.157, -3.81], [3.079, 3.079, -3.81], [3.079, 6.157, -3.81], [0.0, 6.157, -3.81], [0.0, 9.236, -3.81], [0.0, 1.539, -2.721], [0.0, 4.618, -2.721], [-3.079, 4.618, -2.721], [-3.079, 7.696, -2.721], [3.079, 4.618, -2.721], [3.079, 7.696, -2.721], [0.0, 7.696, -2.721], [0.0, 10.775, -2.721], [1.539, 10.775, -1.633], [1.539, 1.539, -1.633], [4.618, 7.696, -1.633], [-1.539, 4.618, -1.633], [-1.539, 7.696, -1.633], [4.618, 4.618, -1.633], [1.539, 4.618, -1.633], [1.539, 7.696, -1.633], [-4.618, 6.157, -0.544], [1.539, 3.079, -0.544], [-1.539, 3.079, -0.544], [-1.539, 6.157, -0.544], [-1.539, 9.236, -0.544], [4.618, 6.157, -0.544], [1.539, 6.157, -0.544], [1.539, 9.236, -0.544], [-3.079, 3.079, 0.544], [-3.079, 6.157, 0.544], [0.0, 0.0, 0.544], [0.0, 3.079, 0.544], [0.0, 6.157, 0.544], [0.0, 9.236, 0.544], [3.079, 3.079, 0.544], [3.079, 6.157, 0.544], [-3.079, 4.618, 1.633], [-3.079, 7.696, 1.633], [0.0, 1.539, 1.633], [0.0, 4.618, 1.633], [0.0, 7.696, 1.633], [0.0, 10.775, 1.633], [3.079, 4.618, 1.633], [3.079, 7.696, 1.633], [4.618, 7.696, 2.721], [-1.539, 4.618, 2.721], [-4.618, 4.618, 2.721], [1.539, 1.539, 2.721], [1.539, 4.618, 2.721], [1.539, 7.696, 2.721], [-1.539, 7.696, 2.721], [4.618, 4.618, 2.721], [-1.539, 3.079, 3.81], [-1.539, 6.157, 3.81], [-4.618, 6.157, 3.81], [1.539, 3.079, 3.81], [1.539, 6.157, 3.81], [1.539, 9.236, 3.81], [-1.539, 9.236, 3.81], [4.618, 6.157, 3.81], [0.0, -0.002, 4.899], [0.001, 3.077, 4.9], [-3.078, 3.077, 4.897], [-3.079, 6.156, 4.896], [3.079, 3.075, 4.899], [3.079, 6.158, 4.899], [0.0, 6.155, 4.899], [0.0, 9.234, 4.9], [-3.077, 4.616, 5.982], [0.004, 10.773, 5.992], [3.079, 4.616, 5.988], [-0.002, 4.616, 5.991], [0.002, 7.695, 5.994], [3.08, 7.697, 5.992], [0.001, 1.536, 5.993], [-3.078, 7.692, 5.991], [1.54, 4.614, 7.073], [-1.537, 10.772, 7.073], [-4.616, 7.684, 7.081], [-4.609, 4.615, 7.075], [-1.546, 4.615, 7.076], [-1.538, 1.541, 7.082], [-1.539, 7.685, 7.081], [1.542, 7.698, 7.082], [1.532, 3.072, 8.166], [-1.53, 9.23, 8.163], [1.532, 6.154, 8.166], [4.63, 6.154, 8.167], [1.554, 9.244, 8.177], [-4.605, 6.141, 8.181], [-1.552, 3.086, 8.178], [-1.554, 6.142, 8.181], [-3.077, 9.22, 9.23], [3.082, 6.164, 9.234], [0.014, 9.239, 9.25], [-0.012, 3.086, 9.253], [-0.012, 6.139, 9.253], [0.015, 12.297, 9.258], [-3.079, 6.123, 9.3], [-3.077, 3.103, 9.296], [3.082, 4.611, 10.283], [-0.0, 1.537, 10.315], [0.004, 7.689, 10.307], [-3.076, 7.685, 10.356], [3.081, 7.704, 10.357], [-0.018, 4.61, 10.373], [0.018, 10.766, 10.372], [-3.08, 4.612, 10.456], [1.562, 4.621, 11.378], [4.601, 4.603, 11.382], [1.524, 1.59, 11.416], [1.522, 7.649, 11.421], [-1.512, 7.728, 11.417], [4.636, 7.643, 11.427], [1.511, 10.737, 11.609], [-1.513, 4.608, 11.613], [1.672, 3.15, 13.149], [4.452, 6.08, 13.14], [1.656, 6.085, 13.146], [-1.687, 9.282, 13.149], [1.074, 8.957, 13.264], [-5.064, 6.394, 13.244], [-1.122, 6.397, 13.265], [-1.099, 2.802, 13.271], [-3.077, 4.542, 13.589], [-3.306, 6.326, 13.758], [3.082, 4.376, 13.743], [0.49, 2.011, 14.088], [4.147, 7.571, 14.48], [-1.758, 7.713, 14.536], [1.812, 7.719, 14.539], [-0.112, 11.701, 14.582], [0.039, 5.601, 14.542], [0.077, 9.585, 14.762], [3.106, 8.592, 15.515], [2.972, 4.539, 15.484], [-0.974, 4.557, 15.578], [1.055, 10.773, 15.6], [-3.046, 6.666, 15.556], [5.107, 6.546, 15.725], [0.983, 2.406, 15.731], [0.918, 6.725, 15.697], [-1.066, 8.701, 15.759], [-3.278, 8.7, 15.942], [-3.128, 4.782, 15.899], [-4.872, 6.691, 15.995], [0.778, 4.225, 15.962], [-1.351, 2.827, 16.043], [2.637, 6.295, 16.015], [-1.456, 10.916, 16.04], [0.968, 4.549, 17.752], [2.926, 8.649, 18.001], [-3.133, 8.639, 17.754], [5.329, 6.826, 17.98], [-1.023, 6.653, 17.792], [1.244, 10.619, 17.912], [-1.103, 2.484, 17.771], [0.902, 6.85, 17.928], [-5.152, 6.531, 17.792], [3.243, 4.81, 18.078], [-3.055, 4.576, 17.672], [-0.923, 8.757, 17.894], [2.987, 6.607, 17.729], [-0.944, 4.823, 18.014], [-1.117, 10.685, 17.78], [1.214, 2.761, 18.044], [1.037, 8.742, 17.772], [-2.841, 6.707, 18.041], [1.01, 2.492, 19.877], [3.282, 6.422, 20.145], [-3.081, 6.629, 19.862], [-0.852, 10.545, 20.041], [-1.048, 4.567, 19.856], [1.205, 8.491, 20.156], [5.083, 6.634, 19.829], [1.122, 4.706, 20.044], [1.004, 10.76, 19.896], [-3.188, 8.488, 20.086], [3.044, 8.691, 19.855], [-1.18, 6.395, 20.177], [2.994, 4.602, 19.899], [-0.936, 2.319, 20.022], [-1.087, 8.732, 19.892], [-4.972, 6.42, 19.687], [0.968, 6.641, 19.886], [-2.85, 4.341, 20.136], [-5.083, 6.606, 22.073], [3.286, 4.327, 21.893], [-3.098, 4.554, 21.961], [-0.862, 8.439, 21.73], [-1.004, 2.469, 21.946], [1.093, 6.526, 21.804], [-1.032, 10.817, 21.95], [0.818, 2.257, 21.782], [0.984, 8.656, 21.966], [-2.932, 6.375, 22.302], [3.033, 6.676, 21.988], [-0.876, 4.272, 22.136], [-3.136, 8.7, 21.976], [4.851, 6.507, 22.256], [-1.082, 6.649, 21.99], [1.206, 10.85, 21.781], [0.957, 4.651, 21.988], [2.999, 8.548, 22.071]]}, "structure_relaxed_in_r2scan": {"lattice_angstrom": [[6.157, 6.157, 0.0], [-6.157, 6.157, 0.0], [2.595, 0.346, 38.623]], "species": ["H", "H", "H", "H", "Pd", "Pd", "Pd", "Pd", "Pd", "Pd", "Pd", "H", "Pd", "H", "H", "Pd", "H", "H", "H", "H", "H", "H", "Pd", "Pd", "Pd", "Pd", "Pd", "Pd", "Pd", "Pd", "Pd", "Si", "Si", "Si", "Si", "Si", "Si", "Si", "Si", "C", "C", "C", "C", "C", "C", "C", "C", "Si", "Si", "Si", "Si", "Si", "Si", "Si", "Si", "C", "C", "C", "C", "C", "C", "C", "C", "Si", "Si", "Si", "Si", "Si", "Si", "Si", "Si", "C", "C", "C", "C", "C", "C", "C", "C", "Si", "Si", "Si", "Si", "Si", "Si", "Si", "Si", "C", "C", "C", "C", "C", "C", "C", "C", "Si", "Si", "Si", "Si", "Si", "Si", "Si", "Si", "C", "C", "C", "C", "C", "C", "C", "C", "Si", "Si", "Si", "Si", "Si", "Si", "Si", "Si", "C", "C", "C", "C", "C", "C", "C", "C", "Si", "Si", "Si", "Si", "Si", "Si", "Si", "Si", "C", "C", "C", "C", "C", "C", "C", "C", "Si", "Si", "Si", "Si", "Si", "Si", "Si", "Si", "C", "C", "C", "C", "C", "C", "C", "C", "Si", "Si", "Si", "Si", "Si", "Si", "Si", "Si", "C", "C", "C", "C", "C", "C", "C", "C", "Si", "Si", "Si", "Si", "Si", "Si", "Si", "Si", "C", "C", "C", "C", "C", "C", "C", "C", "Si", "Si", "Si", "Si", "Si", "Si", "Si", "Si", "Pd", "Pd", "Pd", "Pd", "Pd", "Pd", "Pd", "Pd", "Pd", "H", "H", "H", "H", "H", "H", "H", "H", "H", "Pd", "Pd", "Pd", "Pd", "Pd", "Pd", "Pd", "Pd", "Pd", "H", "H", "H", "H", "H", "H", "H", "Pd", "H", "Pd", "H", "Pd", "H", "Pd", "H", "Pd", "H", "Pd", "H", "Pd", "H", "Pd", "H", "Pd", "H", "Pd", "H", "Pd", "H", "Pd", "H", "Pd", "H", "Pd", "H", "Pd", "H", "Pd", "H", "Pd", "H", "Pd", "H", "Pd", "H", "Pd", "H", "Pd", "H", "Pd", "H", "Pd", "H", "Pd", "H", "Pd", "H", "Pd", "H", "Pd", "H"], "cartesian_positions_angstrom": [[4.349, 6.47, -14.641], [-1.259, 3.927, -14.877], [2.778, 4.186, -14.796], [0.432, 1.867, -14.774], [0.53, 8.345, -14.64], [0.418, 4.311, -14.687], [-3.688, 4.182, -14.63], [-3.784, 8.42, -14.593], [-1.576, 10.24, -14.534], [-1.509, 2.174, -14.538], [2.515, 6.194, -14.456], [-1.895, 8.333, -14.465], [-5.654, 6.216, -14.481], [-3.257, 5.742, -13.948], [0.213, 10.08, -14.134], [-1.648, 6.476, -14.296], [-0.152, 5.672, -13.786], [1.501, 7.463, -13.528], [-2.737, 3.08, -13.646], [1.931, 2.631, -12.958], [2.87, 5.823, -12.603], [-5.919, 6.435, -12.652], [4.6, 6.195, -12.484], [0.23, 10.332, -12.202], [0.251, 2.024, -12.162], [2.819, 8.222, -12.193], [2.874, 4.138, -12.14], [-0.048, 7.575, -12.096], [-3.003, 4.828, -12.073], [-3.014, 7.564, -12.059], [-0.052, 4.783, -12.063], [-1.573, 1.578, -10.477], [-1.47, 10.759, -10.474], [-4.562, 4.589, -10.357], [1.478, 7.724, -10.342], [1.449, 4.592, -10.328], [-4.545, 7.714, -10.32], [-1.508, 7.675, -10.309], [-1.539, 4.634, -10.299], [4.624, 6.164, -9.34], [-1.533, 9.253, -9.268], [-1.542, 3.064, -9.256], [-4.625, 6.152, -9.274], [1.552, 6.156, -9.275], [1.543, 9.238, -9.217], [1.542, 3.076, -9.212], [-1.535, 6.159, -9.192], [6.14, 6.16, -8.198], [3.102, 6.156, -8.202], [-3.063, 9.25, -8.16], [-0.001, 9.251, -8.159], [3.084, 9.224, -8.155], [-0.01, 3.064, -8.154], [-3.083, 6.158, -8.152], [0.011, 6.158, -8.149], [-0.005, 1.527, -7.08], [3.089, 4.631, -7.084], [-0.007, 10.79, -7.082], [3.088, 7.682, -7.083], [-3.079, 7.702, -7.075], [0.006, 7.703, -7.074], [0.005, 4.613, -7.073], [-3.082, 4.615, -7.073], [1.538, 1.539, -5.99], [1.546, 4.619, -5.991], [1.546, 7.695, -5.99], [1.535, 10.777, -5.99], [4.618, 7.69, -5.987], [4.619, 4.625, -5.988], [-1.537, 7.696, -5.986], [-1.539, 4.619, -5.986], [-1.539, 3.076, -4.901], [-1.539, 6.157, -4.898], [-4.618, 6.158, -4.9], [1.54, 3.079, -4.902], [1.54, 6.157, -4.9], [1.54, 9.236, -4.901], [-1.539, 9.239, -4.901], [4.618, 6.158, -4.894], [0.0, 0.0, -3.81], [0.0, 3.079, -3.81], [-3.079, 3.079, -3.81], [-3.079, 6.157, -3.81], [3.079, 3.079, -3.81], [3.079, 6.157, -3.81], [0.0, 6.157, -3.81], [0.0, 9.236, -3.81], [0.0, 1.539, -2.721], [0.0, 4.618, -2.721], [-3.079, 4.618, -2.721], [-3.079, 7.696, -2.721], [3.079, 4.618, -2.721], [3.079, 7.696, -2.721], [0.0, 7.696, -2.721], [0.0, 10.775, -2.721], [1.539, 10.775, -1.633], [1.539, 1.539, -1.633], [4.618, 7.696, -1.633], [-1.539, 4.618, -1.633], [-1.539, 7.696, -1.633], [4.618, 4.618, -1.633], [1.539, 4.618, -1.633], [1.539, 7.696, -1.633], [-4.618, 6.157, -0.544], [1.539, 3.079, -0.544], [-1.539, 3.079, -0.544], [-1.539, 6.157, -0.544], [-1.539, 9.236, -0.544], [4.618, 6.157, -0.544], [1.539, 6.157, -0.544], [1.539, 9.236, -0.544], [-3.079, 3.079, 0.544], [-3.079, 6.157, 0.544], [0.0, 0.0, 0.544], [0.0, 3.079, 0.544], [0.0, 6.157, 0.544], [0.0, 9.236, 0.544], [3.079, 3.079, 0.544], [3.079, 6.157, 0.544], [-3.079, 4.618, 1.633], [-3.079, 7.696, 1.633], [0.0, 1.539, 1.633], [0.0, 4.618, 1.633], [0.0, 7.696, 1.633], [0.0, 10.775, 1.633], [3.079, 4.618, 1.633], [3.079, 7.696, 1.633], [4.618, 7.696, 2.721], [-1.539, 4.618, 2.721], [-4.618, 4.618, 2.721], [1.539, 1.539, 2.721], [1.539, 4.618, 2.721], [1.539, 7.696, 2.721], [-1.539, 7.696, 2.721], [4.618, 4.618, 2.721], [-1.539, 3.079, 3.81], [-1.539, 6.157, 3.81], [-4.618, 6.157, 3.81], [1.539, 3.079, 3.81], [1.539, 6.157, 3.81], [1.539, 9.236, 3.81], [-1.539, 9.236, 3.81], [4.618, 6.157, 3.81], [0.0, 0.001, 4.9], [0.001, 3.078, 4.899], [-3.078, 3.078, 4.898], [-3.078, 6.157, 4.898], [3.079, 3.078, 4.899], [3.079, 6.158, 4.899], [0.001, 6.158, 4.899], [0.0, 9.235, 4.9], [-3.077, 4.618, 5.982], [0.004, 10.775, 5.989], [3.08, 4.618, 5.987], [-0.001, 4.618, 5.988], [0.002, 7.696, 5.99], [3.08, 7.696, 5.989], [0.002, 1.539, 5.99], [-3.077, 7.696, 5.988], [1.54, 4.618, 7.076], [-1.537, 10.775, 7.074], [-4.615, 7.692, 7.079], [-4.609, 4.618, 7.076], [-1.544, 4.618, 7.075], [-1.538, 1.544, 7.078], [-1.538, 7.692, 7.079], [1.542, 7.7, 7.08], [1.535, 3.075, 8.163], [-1.532, 9.233, 8.161], [1.535, 6.159, 8.163], [4.626, 6.16, 8.162], [1.555, 9.243, 8.169], [-4.603, 6.151, 8.17], [-1.548, 3.086, 8.168], [-1.55, 6.15, 8.169], [-3.076, 9.23, 9.236], [3.081, 6.166, 9.236], [0.017, 9.24, 9.246], [-0.013, 3.087, 9.249], [-0.014, 6.149, 9.249], [0.018, 12.305, 9.248], [-3.076, 6.137, 9.286], [-3.073, 3.098, 9.285], [3.081, 4.618, 10.28], [0.003, 1.54, 10.31], [0.003, 7.695, 10.306], [-3.072, 7.692, 10.356], [3.081, 7.704, 10.354], [-0.02, 4.616, 10.355], [0.024, 10.773, 10.351], [-3.073, 4.619, 10.419], [1.556, 4.641, 11.382], [4.607, 4.618, 11.379], [1.53, 1.612, 11.415], [1.523, 7.643, 11.429], [-1.511, 7.75, 11.428], [4.635, 7.616, 11.426], [1.53, 10.734, 11.564], [-1.52, 4.615, 11.584], [1.671, 3.162, 13.182], [4.417, 6.08, 13.182], [1.655, 6.105, 13.187], [-1.687, 9.3, 13.185], [1.059, 8.995, 13.276], [-5.116, 6.407, 13.264], [-1.098, 6.413, 13.298], [-1.07, 2.794, 13.276], [-3.068, 4.563, 13.552], [-3.425, 6.277, 13.766], [3.126, 4.424, 13.812], [0.512, 2.004, 14.136], [4.144, 7.526, 14.533], [-1.744, 7.719, 14.546], [1.808, 7.679, 14.542], [-0.057, 11.737, 14.636], [-0.019, 5.732, 14.67], [0.194, 9.456, 14.897], [3.117, 8.574, 15.498], [2.954, 4.515, 15.536], [-0.944, 4.517, 15.583], [1.043, 10.774, 15.641], [-3.043, 6.67, 15.578], [5.113, 6.548, 15.764], [0.982, 2.364, 15.781], [0.906, 6.785, 15.76], [-1.075, 8.682, 15.8], [-3.321, 8.716, 15.938], [-2.776, 4.902, 15.793], [-4.748, 6.497, 16.112], [0.803, 4.124, 15.95], [-1.427, 2.862, 16.127], [2.541, 6.226, 16.078], [-1.509, 10.944, 16.066], [0.964, 4.544, 17.802], [2.851, 8.775, 18.054], [-3.133, 8.622, 17.81], [5.265, 6.791, 17.854], [-1.038, 6.631, 17.827], [1.253, 10.604, 17.756], [-1.076, 2.461, 17.841], [0.926, 6.806, 17.863], [-5.153, 6.494, 17.849], [3.213, 4.816, 18.115], [-3.037, 4.525, 17.668], [-0.949, 8.776, 17.891], [2.987, 6.615, 17.762], [-0.945, 4.822, 18.056], [-1.126, 10.687, 17.81], [1.185, 2.748, 17.998], [1.017, 8.759, 17.806], [-2.847, 6.779, 18.059], [1.008, 2.462, 19.888], [3.279, 6.442, 20.123], [-3.088, 6.6, 19.876], [-0.864, 10.592, 19.975], [-1.06, 4.563, 19.882], [1.073, 8.561, 20.173], [5.084, 6.6, 19.845], [1.134, 4.735, 19.961], [1.002, 10.732, 19.93], [-3.222, 8.486, 20.029], [3.019, 8.692, 19.881], [-1.273, 6.411, 20.201], [3.0, 4.582, 19.91], [-0.927, 2.278, 19.802], [-1.063, 8.719, 19.906], [-5.132, 6.415, 19.841], [0.979, 6.635, 19.892], [-2.871, 4.384, 20.032], [-5.108, 6.587, 22.051], [3.279, 4.327, 21.922], [-3.106, 4.53, 21.947], [-0.936, 8.51, 21.776], [-1.011, 2.474, 21.94], [0.94, 6.554, 21.719], [-1.039, 10.798, 21.95], [0.81, 2.261, 21.739], [0.966, 8.629, 21.982], [-2.836, 6.306, 22.349], [3.049, 6.682, 21.969], [-0.842, 4.27, 22.021], [-3.125, 8.686, 21.95], [4.768, 6.493, 22.344], [-1.074, 6.644, 22.004], [1.171, 10.896, 21.804], [0.95, 4.624, 21.955], [3.097, 8.593, 21.973]]}}, {"contact_face": "(100)", "contact_strains_percent": [-5.0, -5.0], "area_angstrom2": 37.9, "formula": "C36H25Pd28Si41", "electron_barrier_eV": 0.83, "hole_barrier_eV": 1.39, "interface_energy_J_per_m2": 0.23, "rough_electron_barriers_at_the_semiconductors_upper_and_lower_faces_from_the_field_in_its_middle_eV": [0.63, 1.03], "k_mesh": [4, 4, 1], "largest_force_eV_per_angstrom": 0.042, "relaxation_settled": true, "thickest_mixed_layer_angstrom": 2.2, "contact_atoms": 53, "contact_atoms_over_3.6_angstrom_from_the_semiconductors": 26, "structure_from_the_learned_potential": {"lattice_angstrom": [[6.157, 0.0, 0.0], [0.0, 6.157, 0.0], [-0.796, -0.33, 35.204]], "species": ["Pd", "Pd", "Pd", "Pd", "Pd", "H", "H", "H", "H", "H", "H", "Pd", "Pd", "Pd", "Pd", "Si", "Si", "Si", "Si", "C", "C", "C", "C", "Si", "Si", "Si", "Si", "C", "C", "C", "C", "Si", "Si", "Si", "Si", "C", "C", "C", "C", "Si", "Si", "Si", "Si", "C", "C", "C", "C", "Si", "Si", "Si", "Si", "C", "C", "C", "C", "Si", "Si", "Si", "Si", "C", "C", "C", "C", "Si", "Si", "Si", "Si", "C", "C", "C", "C", "Si", "Si", "Si", "Si", "C", "C", "C", "C", "Si", "Si", "Si", "Si", "C", "C", "C", "C", "Si", "Si", "Si", "Si", "H", "H", "Pd", "Pd", "Pd", "Pd", "H", "H", "H", "Si", "Pd", "Pd", "Pd", "Pd", "H", "Pd", "H", "H", "H", "Pd", "H", "Pd", "H", "Pd", "H", "Pd", "H", "Pd", "H", "Pd", "H", "Pd", "H", "Pd", "H", "Pd", "H", "Pd", "H"], "cartesian_positions_angstrom": [[5.928, 5.223, -14.68], [3.51, 3.908, -14.669], [4.717, 1.472, -14.578], [0.996, 2.817, -14.501], [2.251, 0.167, -14.378], [1.804, 4.335, -13.932], [5.539, 0.342, -13.529], [4.072, 2.639, -13.528], [4.766, 4.546, -13.573], [1.57, 1.565, -13.445], [2.94, 0.025, -12.67], [6.175, 1.552, -12.129], [0.022, 4.531, -12.097], [3.061, 1.729, -12.132], [3.058, 4.507, -12.092], [4.625, 1.559, -10.39], [1.532, 1.566, -10.358], [4.629, 4.606, -10.372], [1.528, 4.606, -10.345], [4.61, 0.008, -9.289], [1.541, 0.011, -9.274], [4.623, 3.078, -9.252], [1.538, 3.08, -9.231], [3.08, 0.005, -8.18], [6.152, 0.007, -8.184], [3.084, 3.08, -8.163], [6.154, 3.081, -8.16], [3.08, 4.625, -7.086], [3.08, 1.538, -7.082], [6.154, 4.628, -7.086], [-0.003, 1.538, -7.083], [1.538, 4.623, -5.993], [1.538, 1.538, -5.992], [4.618, 4.622, -5.991], [4.618, 1.538, -5.988], [1.539, 0.001, -4.9], [1.539, 3.08, -4.904], [4.617, 0.001, -4.899], [4.617, 3.081, -4.902], [3.079, 3.079, -3.81], [3.079, 0.0, -3.81], [6.157, 3.079, -3.81], [6.157, 0.0, -3.81], [3.079, 4.618, -2.721], [3.079, 1.539, -2.721], [6.157, 4.618, -2.721], [6.157, 1.539, -2.721], [4.618, 1.539, -1.633], [4.618, 4.618, -1.633], [1.539, 1.539, -1.633], [1.539, 4.618, -1.633], [4.618, 3.079, -0.544], [4.618, 0.0, -0.544], [1.539, 3.079, -0.544], [1.539, 0.0, -0.544], [0.0, 0.0, 0.544], [0.0, 3.079, 0.544], [3.079, 0.0, 0.544], [3.079, 3.079, 0.544], [0.0, 1.539, 1.633], [0.0, 4.618, 1.633], [3.079, 1.539, 1.633], [3.079, 4.618, 1.633], [1.539, 4.618, 2.721], [1.539, 1.539, 2.721], [4.618, 4.618, 2.721], [4.618, 1.539, 2.721], [1.539, 0.0, 3.81], [1.539, 3.079, 3.81], [4.618, 0.0, 3.81], [4.618, 3.079, 3.81], [3.079, 3.076, 4.896], [3.079, -0.0, 4.898], [6.157, 3.075, 4.898], [6.157, -0.002, 4.899], [3.079, 4.615, 5.99], [0.002, 4.614, 5.992], [3.08, 1.539, 5.995], [6.155, 1.537, 5.997], [4.618, 4.61, 7.072], [1.541, 1.54, 7.078], [1.542, 4.612, 7.078], [4.617, 1.537, 7.085], [1.544, 0.001, 8.166], [4.616, 6.141, 8.171], [4.616, 3.083, 8.177], [1.542, 3.074, 8.176], [0.003, 6.128, 9.245], [3.081, 6.132, 9.262], [6.157, 3.098, 9.272], [3.081, 3.088, 9.279], [1.529, 1.686, 10.574], [4.599, 4.526, 10.997], [6.07, 1.502, 11.008], [0.125, 4.674, 11.055], [3.126, 1.474, 11.048], [2.938, 4.64, 11.063], [4.786, 1.366, 12.358], [2.897, 2.788, 12.454], [0.131, 3.412, 12.456], [1.538, 6.133, 12.541], [4.573, 3.102, 12.912], [5.77, 0.657, 13.76], [2.207, 1.846, 13.862], [0.8, 4.247, 13.865], [5.156, 4.659, 14.243], [3.389, 5.42, 13.86], [0.356, 2.232, 14.384], [2.654, 3.838, 14.421], [3.824, 1.065, 14.425], [0.241, 2.389, 16.13], [3.265, 5.476, 16.455], [3.96, 1.158, 16.159], [0.838, 4.294, 16.386], [1.461, 6.098, 16.11], [4.562, 2.991, 16.192], [5.165, 4.84, 16.083], [2.074, 1.69, 16.461], [2.701, 3.62, 16.163], [5.837, 0.532, 16.264], [4.556, 3.003, 18.388], [1.395, 6.088, 18.887], [2.082, 1.754, 18.434], [5.151, 4.874, 18.498], [5.797, 0.562, 18.463], [2.702, 3.562, 18.469], [3.316, 5.473, 18.376], [0.23, 2.409, 18.715], [0.851, 4.247, 18.405], [3.949, 1.138, 18.584]]}, "structure_relaxed_in_r2scan": {"lattice_angstrom": [[6.157, 0.0, 0.0], [0.0, 6.157, 0.0], [-0.833, -0.328, 35.333]], "species": ["Pd", "Pd", "Pd", "Pd", "Pd", "H", "H", "H", "H", "H", "H", "Pd", "Pd", "Pd", "Pd", "Si", "Si", "Si", "Si", "C", "C", "C", "C", "Si", "Si", "Si", "Si", "C", "C", "C", "C", "Si", "Si", "Si", "Si", "C", "C", "C", "C", "Si", "Si", "Si", "Si", "C", "C", "C", "C", "Si", "Si", "Si", "Si", "C", "C", "C", "C", "Si", "Si", "Si", "Si", "C", "C", "C", "C", "Si", "Si", "Si", "Si", "C", "C", "C", "C", "Si", "Si", "Si", "Si", "C", "C", "C", "C", "Si", "Si", "Si", "Si", "C", "C", "C", "C", "Si", "Si", "Si", "Si", "H", "H", "Pd", "Pd", "Pd", "Pd", "H", "H", "H", "Si", "Pd", "Pd", "Pd", "Pd", "H", "Pd", "H", "H", "H", "Pd", "H", "Pd", "H", "Pd", "H", "Pd", "H", "Pd", "H", "Pd", "H", "Pd", "H", "Pd", "H", "Pd", "H", "Pd", "H"], "cartesian_positions_angstrom": [[6.008, 5.226, -14.707], [3.54, 3.888, -14.674], [4.776, 1.459, -14.652], [1.048, 2.786, -14.542], [2.318, 0.198, -14.538], [1.836, 4.515, -14.202], [5.604, 0.351, -13.569], [4.088, 2.578, -13.609], [4.77, 4.602, -13.699], [1.608, 1.508, -13.537], [3.075, 0.016, -11.889], [6.143, 1.584, -12.186], [0.002, 4.541, -12.115], [3.071, 1.688, -12.151], [3.059, 4.512, -12.089], [4.659, 1.556, -10.383], [1.484, 1.559, -10.382], [4.655, 4.602, -10.37], [1.488, 4.603, -10.36], [4.609, 0.005, -9.287], [1.535, 0.007, -9.283], [4.617, 3.076, -9.249], [1.532, 3.075, -9.244], [3.074, 0.003, -8.19], [6.151, 0.005, -8.187], [3.075, 3.075, -8.172], [6.152, 3.077, -8.159], [3.076, 4.622, -7.089], [3.076, 1.535, -7.084], [6.154, 4.626, -7.085], [-0.004, 1.534, -7.08], [1.538, 4.621, -5.996], [1.538, 1.537, -5.994], [4.614, 4.621, -5.996], [4.614, 1.537, -5.992], [1.539, -0.0, -4.899], [1.538, 3.079, -4.903], [4.616, -0.0, -4.898], [4.617, 3.08, -4.902], [3.079, 3.079, -3.81], [3.079, 0.0, -3.81], [6.157, 3.079, -3.81], [6.157, 0.0, -3.81], [3.079, 4.618, -2.721], [3.079, 1.539, -2.721], [6.157, 4.618, -2.721], [6.157, 1.539, -2.721], [4.618, 1.539, -1.633], [4.618, 4.618, -1.633], [1.539, 1.539, -1.633], [1.539, 4.618, -1.633], [4.618, 3.079, -0.544], [4.618, 0.0, -0.544], [1.539, 3.079, -0.544], [1.539, 0.0, -0.544], [0.0, 0.0, 0.544], [0.0, 3.079, 0.544], [3.079, 0.0, 0.544], [3.079, 3.079, 0.544], [0.0, 1.539, 1.633], [0.0, 4.618, 1.633], [3.079, 1.539, 1.633], [3.079, 4.618, 1.633], [1.539, 4.618, 2.721], [1.539, 1.539, 2.721], [4.618, 4.618, 2.721], [4.618, 1.539, 2.721], [1.539, 0.0, 3.81], [1.539, 3.079, 3.81], [4.618, 0.0, 3.81], [4.618, 3.079, 3.81], [3.079, 3.08, 4.897], [3.078, 0.004, 4.898], [6.156, 3.079, 4.897], [6.157, 0.003, 4.898], [3.076, 4.621, 5.986], [0.001, 4.619, 5.987], [3.08, 1.544, 5.993], [6.154, 1.542, 5.993], [4.617, 4.619, 7.07], [1.539, 1.547, 7.079], [1.539, 4.621, 7.076], [4.616, 1.544, 7.086], [1.538, 0.006, 8.159], [4.614, 6.152, 8.168], [4.616, 3.088, 8.17], [1.538, 3.086, 8.169], [0.004, 6.135, 9.241], [3.07, 6.13, 9.255], [6.157, 3.113, 9.261], [3.076, 3.11, 9.262], [1.508, 1.581, 10.434], [4.595, 4.4, 10.914], [6.088, 1.514, 11.035], [0.098, 4.673, 11.088], [3.07, 1.506, 11.053], [2.949, 4.644, 11.092], [4.914, 1.44, 12.49], [2.868, 2.79, 12.456], [0.084, 3.472, 12.509], [1.552, 6.115, 12.618], [4.556, 3.1, 12.894], [5.771, 0.658, 13.838], [2.247, 1.872, 13.896], [0.752, 4.241, 13.938], [5.205, 4.781, 14.431], [3.367, 5.372, 13.973], [0.378, 2.196, 14.492], [2.719, 3.763, 14.536], [3.802, 1.009, 14.558], [0.238, 2.369, 16.203], [3.25, 5.493, 16.498], [3.939, 1.147, 16.264], [0.842, 4.275, 16.157], [1.46, 6.092, 16.151], [4.569, 3.018, 16.383], [5.168, 4.834, 16.212], [2.052, 1.689, 16.423], [2.689, 3.623, 16.272], [5.821, 0.551, 16.224], [4.563, 3.002, 18.494], [1.459, 6.092, 18.905], [2.084, 1.758, 18.543], [5.177, 4.856, 18.398], [5.793, 0.554, 18.552], [2.694, 3.597, 18.356], [3.306, 5.457, 18.49], [0.243, 2.407, 18.723], [0.85, 4.237, 18.537], [3.952, 1.166, 18.454]]}}], "notes_on_the_results": {"notes": ["in 1 of its 3 cells the two crystals have mixed, so the interface isn't abrupt: the barrier there is that of the mixed layer found, and not of the contact's own crystal and face, and the interface energy includes the heat of that reaction, as far as this thin cell and short search let it go", "the search could add or remove atoms at the chemical potentials given, as if from a reservoir, and the interface energy includes what that gained; had the two crystals been their only source, with pure elements left over, the same cells would give 0.75 J/m², or less if those elements reacted in turn"]}, "run_times": ["structure search with the learned potential PET-MAD, 5 runs (128 to 287 atoms): 525 to 1,965 s each on 16 vCPUs (AMD EPYC, Intel Xeon).", "r²SCAN relaxation in our DFT code, 3 runs (128 to 287 atoms): 81 to 419 s each on 16 vCPUs (AMD EPYC).", "r²SCAN single point in our DFT code (128 atoms): 322 s on 16 vCPUs (Intel Xeon).", "r²SCAN single point in our DFT code (287 atoms): 239 s on 60 vCPUs (Intel Xeon).", "r²SCAN single point in our DFT code (130 atoms): 67 s on 16 vCPUs (AMD EPYC)."]}